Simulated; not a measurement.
{"formula": "Sn3N4", "space_group": "Fd-3m", "property": "lattice thermal conductivity", "of": {"temperature_K": 300}, "method": {"name": "the phonons' Boltzmann equation with three-phonon, four-phonon and isotope scattering, and wave-like tunnelling between branches, on forces from r²SCAN", "program": "The DFT code, phono3py 4.13 and FourPhonon 1.3, with our own scripts for the force constants", "known_error": "In our test of r²SCAN near 300 K on 44 crystals that are bonded in three dimensions, it lay typically 13% above single crystals' measured values and 50% above polycrystals', and one in ten was off by a factor of 2."}, "notes": ["The conductivity is a mean over directions, for the perfect lattice as it is at 0 K, whether or not that survives to this temperature.", "The force constants were fitted to the forces in 44 randomly displaced supercells, with Born charges found by perturbation theory with r²SCAN.", "The strongest bonds set the cubic forces' share, which says little of a loosely held atom.", "The carriers' medians are weighted by the heat that each mode carries, and that of the free path needn't be the product of the other two. These medians follow whichever modes still carry the heat, so more scattering can raise them.", "Branches are counted from the lowest at each wavevector.", "The phonons' mesh has 729 wavevectors, and a listed mode's share of the heat is that of all its equivalent wavevectors together. The modes nearest Γ also stand for the longer waves that the mesh misses, so their shares, and those of the lowest frequencies, depend on the mesh.", "Tunnelling between branches is in the conductivity, and is left out of the shares of the heat and of the medians.", "An element's sites are numbered in the order in which the structure lists them.", "Wavevectors q are in the reciprocal axes of the conventional cell.", "The values leave out spin–orbit coupling."], "values": {"conductivity_W_per_m_K": 43, "isotopically_pure_conductivity_W_per_m_K": 46, "conductivity_in_100_nm_grains_W_per_m_K": 13, "frequency_below_which_heat_is_carried_in_100_nm_grains_cm-1": {"50%": 102, "90%": 237}, "percent_of_heat_by_the_lowest_three_branches_in_100_nm_grains": 56, "lattice_thermal_diffusivity_mm2_per_s": 19, "isochoric_heat_capacity_MJ_per_m3_K": 2.32, "heat_carriers": {"median_free_path_nm": 330, "median_speed_km_per_s": 3.6, "median_lifetime_ps": 82, "percent_of_heat_capacity_that_carries_half_the_heat": 0.65}, "frequency_below_which_heat_is_carried_cm-1": {"50%": 67, "90%": 161}, "percent_of_heat_by_frequency_cm-1": {"0 to 25": 10, "25 to 50": 18, "50 to 75": 29, "75 to 100": 21, "100 to 125": 5, "125 to 150": 5, "150 to 175": 2, "175 to 200": 3, "200 to 225": 2, "over 225": 4}, "percent_of_heat_by_branch": {"1": 27, "2": 31, "3": 24, "4": 0, "5": 2, "6": 3, "7 to 42": 12}, "modes_that_carry_the_most_heat": [{"branch": 3, "at": "q = (1/9, 1/9, 1/9)", "equivalent_wavevectors": 8, "frequency_cm-1": 50, "speed_km_per_s": 7.0, "lifetime_ps": 190, "percent_of_heat": 9.9}, {"branch": 1, "at": "q = (1/9, 1/9, 1/9)", "equivalent_wavevectors": 8, "frequency_cm-1": 25, "speed_km_per_s": 3.4, "lifetime_ps": 420, "percent_of_heat": 5.2}, {"branch": 2, "at": "q = (1/9, 1/9, 1/9)", "equivalent_wavevectors": 8, "frequency_cm-1": 25, "speed_km_per_s": 3.4, "lifetime_ps": 420, "percent_of_heat": 5.2}, {"branch": 1, "at": "q = (2/9, 0, 0)", "equivalent_wavevectors": 6, "frequency_cm-1": 35, "speed_km_per_s": 4.1, "lifetime_ps": 350, "percent_of_heat": 4.4}, {"branch": 2, "at": "q = (2/9, 0, 0)", "equivalent_wavevectors": 6, "frequency_cm-1": 35, "speed_km_per_s": 4.1, "lifetime_ps": 350, "percent_of_heat": 4.4}, {"branch": 3, "at": "q = (1/3, 1/9, 1/9)", "equivalent_wavevectors": 24, "frequency_cm-1": 89, "speed_km_per_s": 6.2, "lifetime_ps": 50, "percent_of_heat": 4.3}, {"branch": 3, "at": "q = (2/9, 2/9, 0)", "equivalent_wavevectors": 12, "frequency_cm-1": 78, "speed_km_per_s": 6.3, "lifetime_ps": 85, "percent_of_heat": 4.1}, {"branch": 2, "at": "q = (1/3, 1/9, 1/9)", "equivalent_wavevectors": 24, "frequency_cm-1": 53, "speed_km_per_s": 3.6, "lifetime_ps": 120, "percent_of_heat": 3.6}], "heat_capacity_weighted_anharmonic_linewidth_percent_of_frequency": 0.69, "cubic_forces_at_classical_thermal_displacements_percent_of_harmonic": 13, "four_phonon_percent_of_heat_carrying_phonons_scattering": 3, "tunnelling_percent_of_conductivity": 2}, "structure": {"origin_choice": 2, "cell": {"a": 9.037}, "sites": [["Sn", "8a", 0.125, 0.125, 0.125], ["Sn", "16d", 0.5, 0.5, 0.5], ["N", "32e", 0.259, 0.259, 0.259]], "relaxed_in": "r²SCAN", "starting_structure": "a calculated one from the Materials Project"}, "ground_state": {"method": "r²SCAN", "program": "dft", "energy_above_hull_meV_per_atom": 89, "magnetic_order": "none"}, "notes_on_the_results": {"notes": ["The conductivity would be 3% higher without four-phonon scattering, and unchanged in the relaxation-time approximation.", "Our own correction for the longest sound waves, which phono3py's mesh samples poorly, gives 16% of the conductivity.", "The grains' walls are taken to scatter every phonon. The conductivity in grains includes 0.37 W/(m K) of tunnelling, which was calculated again with the walls' scattering added to the modes' widths.", "By the fitted force constants, the lowest optical mode at Γ is 106 cm⁻¹, with 96% of its kinetic energy on Sn (96% on Sn2); and the lowest mode of the waves that double the cell, at L, is 87 cm⁻¹, moving the atoms mostly across the wavevector, with 89% of its kinetic energy on Sn (73% on Sn2 and 16% on Sn1) and 11% on N. A mode can be low because its atoms are heavy, so these shares needn't show which atom is held most loosely.", "A separate calculation of its harmonic spectrum, by frozen waves, found no imaginary mode at its own wavevectors.", "The remaining notes are on the crystal's structure and ground state.", "At its size, the gap in r²SCAN is typically 20 to 40% too narrow, by our tests, and can be under half the real one."]}, "run_times": {"this_property": ["Drawing of randomly displaced supercells: 1 s on 4 vCPUs (Intel Xeon).", "r²SCAN single point, 40 runs: from 7 s (56 atoms, 9 k-points) to 25 s (70 atoms, 12 k-points) on 16 vCPUs (AMD EPYC), summing to 10 min.", "r²SCAN single point, 8 runs (42 atoms, 12 k-points): 17 to 25 s each on 4 vCPUs (AMD EPYC), summing to 2.6 min.", "r²SCAN DFPT permittivity and Born charges with their ground state (14 atoms, 5×5×5 k-mesh, 7×7×7 k-mesh for the density and further k-points of its own for the field's response): 28 s on 4 vCPUs (AMD EPYC 9R05).", "phono3py and FourPhonon, phonon Boltzmann transport with three-phonon scattering and randomly sampled four-phonon processes, after a fit of force constants to given forces (14 atoms, 729 three-phonon q-points): 1.7 min on 16 vCPUs (AMD EPYC).", "Together these used 3.3 vCPU-hours."]}}